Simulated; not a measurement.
{"formula": "ZrTiCo2", "space_group": "P4/mmm", "property": "Bader charges", "method": {"name": "r²SCAN, with Bader's analysis of the density", "program": "our DFT code", "known_error": "In our tests on over 100 crystals, our DFT code's and VASP's mean charges of an element differed by 0.01 e in the median, and by about 0.3 e at most, in perchlorates, where our DFT code's match a calculation with all the electrons."}, "notes": ["A Bader charge is not an oxidation state: in a salt it's usually smaller, and in an alloy it also counts how the atoms share the space.", "Our own script averages the atoms' charges, and gives any maximum of the density on a bond between two like atoms of a non-metal or metalloid to those atoms.", "Electrons between the atoms, as in an electride, count as an atom's unless the density has a maximum there.", "The remaining notes are on the crystal's structure and ground state.", "r²SCAN puts the magnetic metals Cr, Fe and Co too low in energy beside many of their compounds, so one that has been made can seem unstable, most of all where that element is among its competing phases.", "r²SCAN can give a metal moments that are too large, or that the real one lacks, and can choose the wrong order."], "values": {"mean_charges_e": {"Zr": 1.31, "Ti": 1.32, "Co": -1.31}, "mean_basin_volumes_Å3": {"Zr": 14.1, "Ti": 10.2, "Co": 17.6}}, "structure": {"cell": {"a": 3.083, "c": 6.27}, "sites": [["Zr", "1a", 0, 0, 0], ["Ti", "1b", 0, 0, 0.5], ["Co", "2h", 0.5, 0.5, 0.2723]], "relaxed_in": "r²SCAN", "starting_structure": "a calculated one from the Alexandria database"}, "ground_state": {"method": "r²SCAN", "program": "our DFT code", "energy_above_hull_meV_per_atom": 33, "magnetic_order": "ferromagnetic"}, "run_times": {"this_property": ["Our DFT code, r²SCAN single point with Bader charges (4 atoms, 3,600 k-points, spin-polarised): 45 s on 4 vCPUs (AMD EPYC)."]}}